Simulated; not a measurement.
{"about": "The threshold displacement energy is the least kinetic energy that one atom of a crystal has to be given for a defect to be left behind. It decides which ions and electrons damage the crystal in plasma etching, ion implantation and electron microscopy, and it depends strongly on the direction of the kick.", "case": "N off the threefold axes, bonded to 3 Si, in Si3N4 (β-Si₃N₄ structure), kicked in one direction (about 3° off [1 1 −2 0], 60° from pointing at a bonded neighbour)", "series": ["Displacing N off the threefold axes, bonded to 3 Si, in Si3N4 (β-Si₃N₄ structure), as the kick's direction (indexed in hexagonal axes) changes", "Displacing an atom X off the threefold axes, bonded to 3 A, in crystals A3X4 of the β-Si₃N₄ structure, with the kick's direction fixed (about 3° off [1 1 −2 0], 60° from pointing at a bonded neighbour), as the crystal changes"], "method": "Born–Oppenheimer molecular dynamics in r²SCAN, in VASP (plane waves to 400 eV, the PAW files Si_GW, N_GW_new, the Γ point alone, no spin, and Gaussian smearing of 0.1 eV), in a cell of 182 atoms at the lattice constants of r²SCAN. One atom of the relaxed crystal is given the kick, and our own velocity Verlet integrator moves the atoms on VASP's forces. Friction on the half of the atoms that lie farthest from the kick stands in for the rest of the crystal. A trajectory ends once every atom is back on a site of its own element, though not necessarily its first one, or once the damage has stopped changing. What is left is then relaxed, and counts as damage if an atom is still out of place and the cell lies over 0.5 eV above the perfect one. The kick is raised in strides of 20%, or more while no atom gets far, and the first stride that leaves damage is halved. Where an atom first went over 1.8 bonds and came back, at under two thirds of the threshold, the kicks 9.5% on either side are tried too.", "limits": "The nuclei are classical and start at rest, with no thermal or zero-point motion, which would blur the threshold. The electrons stay in their lowest state without spin, so excited states and doping play no part. The cell as a whole is neutral, though a vacancy and an interstitial in it can take opposite charges. Damage counts as lasting if it's still there at the end, however small the barrier to its healing, so much of it may not survive at room temperature. A stronger kick doesn't always leave more damage, and a narrow window of damage can be missed between the kicks that were tried, or below them.", "tests_of_the_method": "The cell's size, the friction and the rules for ending a trajectory were tested without DFT, on 180 thresholds in eight classical models of Si, diamond, SiC, GaN, CdTe, quartz and MgO, against longer runs in cells of about 4,000 atoms with no friction, and with the damage relaxed in both. Of the thresholds for any damage, 60% were the same and 86% within 20%, but 8% differed by over a factor of 1.5, and those for a vacancy and an interstitial did about as well. In the same models a search in steps of 9.5% found a lower window of damage in a tenth of the cases, a median 30% lower. The PAW files' errors at short range are from two free atoms' energy in r²SCAN, in VASP at 400 eV, less that with all electrons, in PySCF. Of 24 relaxed vacancy–interstitial pairs that were drawn at random (in Al2O3, AlN, GaAs, Ge, MgO, Si3N4, SiC, SiGe, SiO2), and run for 0.5 ps at about 250 K, 24 lasted. ", "lab_check": "In crystals of this sort these thresholds haven't been checked against measurements. In oxides, the same method's least thresholds for O came out 60% and 72% under two measured ones.", "crystal_in_r²SCAN": {"name": "Si3N4 (β-Si₃N₄ structure)", "axes_in_which_directions_are_indexed_Å": {"a": [7.602, 0.0, 0.0], "b": [-3.801, 6.584, 0.0], "c": [0.0, 0.0, 2.905]}, "volume_per_atom_Å³": 10.39, "masses_Da": {"Si": 28.08, "N": 14.01}, "shortest_distance_between_the_supercell's_images_Å": 13.2, "the_struck_atom's_bonds_Å": {"Si": [1.73, 1.74, 1.74]}, "the_struck_atom's_Bader_charge": -2.31, "mean_Bader_charges": {"Si": 3.08, "N": -2.31}}, "direction": {"name": "about 3° off [1 1 −2 0], 60° from pointing at a bonded neighbour", "unit_vector": [0.537, 0.843, 0.029], "atoms_near_its_line": [{"element": "Si", "ahead_Å": 0.77, "aside_Å": 1.55}, {"element": "Si", "ahead_Å": 0.86, "aside_Å": 1.51}, {"element": "N", "ahead_Å": 2.39, "aside_Å": 1.53}, {"element": "N", "ahead_Å": 2.48, "aside_Å": 1.39}, {"element": "Si", "ahead_Å": 3.81, "aside_Å": 1.66}]}, "threshold_displacement_energy_in_r²SCAN": {"for_any_lasting_damage": {"eV": 23.7, "between_eV": [22.6, 24.8]}, "for_a_vacancy_and_an_interstitial": {"eV": 23.7, "between_eV": [22.6, 24.8]}, "about": "Each is the middle of the two kicks that it lies between. The second needs an empty site: one that is left over when as many sites as possible are each given an atom of their own, within 0.8 of their shortest bond, or 0.65 for an atom of another element that has a nearer site. The second is usually sought up to three times the first, or 153 eV. The first also counts switched bonds and swapped atoms, if they cost over 0.5 eV. Either counts damage among any of the crystal's elements, and not only the struck one."}, "kicks_tried_in_r²SCAN": [{"kick_eV": 11.9, "outcome": "no damage: the crystal healed", "farthest_move_of_the_struck_atom_Å": 1.56, "most_kinetic_energy_of_another_atom_eV": 1.2, "fs": 65, "steps": 36, "drift_in_energy_as_percent_of_the_kick": 0.9}, {"kick_eV": 14.3, "outcome": "no damage: the crystal healed", "farthest_move_of_the_struck_atom_Å": 1.78, "most_kinetic_energy_of_another_atom_eV": 1.2, "fs": 67, "steps": 40, "drift_in_energy_as_percent_of_the_kick": 0.8}, {"kick_eV": 17.2, "outcome": "no damage: the crystal healed", "farthest_move_of_the_struck_atom_Å": 2.57, "most_kinetic_energy_of_another_atom_eV": 1.8, "fs": 212, "steps": 85, "drift_in_energy_as_percent_of_the_kick": 1.6}, {"kick_eV": 20.6, "outcome": "no damage: the crystal healed", "farthest_move_of_the_struck_atom_Å": 3.31, "most_kinetic_energy_of_another_atom_eV": 1.7, "fs": 222, "steps": 96, "drift_in_energy_as_percent_of_the_kick": 1.0}, {"kick_eV": 22.6, "outcome": "no damage: the crystal healed, after 2 N atoms had changed places", "farthest_move_of_the_struck_atom_Å": 3.72, "most_kinetic_energy_of_another_atom_eV": 3.4, "fs": 404, "steps": 165, "drift_in_energy_as_percent_of_the_kick": 1.8}, {"kick_eV": 24.8, "outcome": "damage (empty sites: 1 N; atoms between sites or sharing one: 2 N)", "farthest_move_of_the_struck_atom_Å": 5.13, "most_kinetic_energy_of_another_atom_eV": 2.8, "stored_energy_eV": 10.14, "fs": 286, "steps": 130, "drift_in_energy_as_percent_of_the_kick": 1.6}], "course_of_the_weakest_damaging_kick_in_r²SCAN": {"kick_eV": 24.8, "columns": ["fs", "the struck atom's distance from its site, Å", "its kinetic energy, eV", "the cell's potential energy, eV"], "rows": [[2.43, 0.44, 22.48, 2.34], [3.66, 0.65, 20.57, 4.21], [5.58, 0.97, 17.92, 6.67], [7.63, 1.28, 15.51, 8.79], [11.4, 1.78, 10.55, 13.1], [17.85, 2.49, 7.72, 14.24], [26.78, 3.28, 4.08, 17.02], [39.28, 3.95, 1.35, 19.97], [58.03, 4.62, 1.64, 16.72], [86.48, 5.03, 0.14, 17.02], [129.68, 4.68, 0.22, 17.37], [197.01, 4.5, 0.11, 15.95]], "highest_potential_energy": {"eV": 20.02, "as_percent_of_the_kick": 81, "fs": 41.4, "the_struck_atom's_distance_from_its_site_Å": 4.02}, "most_kinetic_energy_of_another_atom": {"element": "N", "eV": 2.78, "fs": 52.6}, "closest_approaches_Å": {"N–N": 1.37, "N–Si": 1.52, "Si–Si": 2.69}, "error_of_the_PAW_files_for_two_free_atoms_that_close_as_percent_of_the_kick": {"N–N": 0.1, "N–Si": 0.1}}, "what_it_leaves_in_r²SCAN": {"kick_eV": 24.8, "the_struck_atom_ends": "sharing a site of N with an atom of N, 4.6 Å from its start", "empty_sites": [{"element": "N", "from_the_struck_atom's_site_Å": 0.0}], "atoms_out_of_place": 2, "those_atoms": [{"atom": "the struck N (number 8)", "moved_Å": 4.56, "nearest_site": "N", "from_that_site_Å": 0.98, "from_the_nearest_empty_site_or_its_periodic_image_Å": 4.56, "shares_that_site_with_number": 80, "neighbours_Å": [["N", 1.53], ["Si", 1.7], ["Si", 1.89], ["Si", 2.11]]}, {"atom": "another N (number 80)", "moved_Å": 0.55, "nearest_site": "N", "from_that_site_Å": 0.55, "from_the_nearest_empty_site_or_its_periodic_image_Å": 5.9, "shares_that_site_with_number": 8, "neighbours_Å": [["N", 1.53], ["Si", 1.67], ["Si", 1.73]]}], "atoms_that_took_a_like_atom's_site": 0, "stored_energy_eV": 10.14, "stored_as_percent_of_the_kick": 41}, "energies_by_method": {"about": "Single points in VASP, without spin, on the r²SCAN structures from the kick of 24.8 eV, each less the perfect cell's energy in the same method. They show how far the methods agree on the energies behind the threshold, and aren't thresholds themselves.", "potential_energy_of_its_highest_frame": {"r²SCAN": {"eV": 20.02}, "PBEsol": {"eV": 18.08, "percent_over_r²SCAN": -9.7}, "RPBE": {"eV": 18.43, "percent_over_r²SCAN": -8.0}, "HSE06": {"eV": 20.49, "percent_over_r²SCAN": 2.3}, "with_other_settings": {"r²SCAN on four k-points": {"eV": 20.07, "percent_over_r²SCAN": 0.2}}, "the_methods_agree_on_its_sign": true}, "energy_stored_in_the_relaxed_damage": {"r²SCAN": {"eV": 10.14}, "PBEsol": {"eV": 9.28, "percent_over_r²SCAN": -8.4}, "RPBE": {"eV": 9.51, "percent_over_r²SCAN": -6.2}, "HSE06": {"eV": 10.1, "percent_over_r²SCAN": -0.4}, "with_other_settings": {"r²SCAN on four k-points": {"eV": 10.15, "percent_over_r²SCAN": 0.1}}, "the_methods_agree_on_its_sign": true}, "spin": "In r²SCAN, a start from parallel moments on the atoms around the damage finds no lower state with spin."}, "projectiles_from_r²SCAN's_threshold_for_any_damage": {"about": "The least energy with which each could hand a free atom of this element 23.7 eV, in one head-on collision. These aren't a real ion's thresholds: it loses energy on its way in and pushes on several atoms at once, but in a compound can hand on more by way of another element's atom.", "ions_eV": {"H": 94.6, "He": 34.3, "B": 24.1, "F": 24.3, "Ar": 30.8, "As": 44.6, "Xe": 68.0}, "electron_keV": 134.0}, "further_tests": ["In one r²SCAN trajectory at about 260 K, the relaxed damage from the kick of 24.8 eV was still there after 0.5 ps."], "structures": {"about": "Lengths are in Å, positions are Cartesian, and atoms are counted from 0.", "primitive_cell": {"symbols": ["Si", "Si", "Si", "Si", "Si", "Si", "N", "N", "N", "N", "N", "N", "N", "N"], "cell": [[7.6021, 0.0, 0.0], [-3.8011, 6.5836, 0.0], [0.0, 0.0, 2.9051]], "positions": [[-1.592, 5.0628, 2.1788], [5.3931, 1.5208, 0.7263], [3.5885, 3.9102, 0.7263], [0.2125, 2.6735, 2.1788], [1.3795, 5.431, 2.1788], [2.4215, 1.1527, 0.7263], [0.0, 4.3891, 2.1788], [3.8011, 2.1945, 0.7263], [2.3935, 0.2036, 2.1788], [1.4075, 6.38, 0.7263], [-2.428, 4.6126, 0.7263], [6.229, 1.9711, 2.1788], [2.7806, 4.409, 2.1788], [1.0204, 2.1746, 0.7263]]}, "struck_atom_of_the_primitive_cell": 8, "supercell_in_primitive_vectors": [[2, 1, 0], [1, -1, 1], [1, 0, -4]], "struck_atom_of_the_supercell": {"number": 8, "starts_at": [2.394, 0.204, 2.179]}, "supercell_after_the_kick_of_24.8_eV": {"symbols": ["Si", "Si", "Si", "Si", "Si", "Si", "N", "N", "N", "N", "N", "N", "N", "N", "Si", "Si", "Si", "Si", "Si", "Si", "N", "N", "N", "N", "N", "N", "N", "N", "Si", "Si", "Si", "Si", "Si", "Si", "N", "N", "N", "N", "N", "N", "N", "N", "Si", "Si", "Si", "Si", "Si", "Si", "N", "N", "N", "N", "N", "N", "N", "N", "Si", "Si", "Si", "Si", "Si", "Si", "N", "N", "N", "N", "N", "N", "N", "N", "Si", "Si", "Si", "Si", "Si", "Si", "N", "N", "N", "N", "N", "N", "N", "N", "Si", "Si", "Si", "Si", "Si", "Si", "N", "N", "N", "N", "N", "N", "N", "N", "Si", "Si", "Si", "Si", "Si", "Si", "N", "N", "N", "N", "N", "N", "N", "N", "Si", "Si", "Si", "Si", "Si", "Si", "N", "N", "N", "N", "N", "N", "N", "N", "Si", "Si", "Si", "Si", "Si", "Si", "N", "N", "N", "N", "N", "N", "N", "N", "Si", "Si", "Si", "Si", "Si", "Si", "N", "N", "N", "N", "N", "N", "N", "N", "Si", "Si", "Si", "Si", "Si", "Si", "N", "N", "N", "N", "N", "N", "N", "N", "Si", "Si", "Si", "Si", "Si", "Si", "N", "N", "N", "N", "N", "N", "N", "N"], "cell": [[11.4032, 6.5836, 0.0], [11.4032, -6.5836, 2.9051], [7.6021, 0.0, -11.6204]], "positions": [[-1.61, 5.07, 2.18], [5.43, 1.48, 0.72], [3.61, 3.93, 0.73], [0.17, 2.67, 2.18], [1.35, 5.42, 2.17], [2.44, 1.19, 0.7], [-0.03, 4.38, 2.18], [3.83, 2.19, 0.75], [5.1, 3.71, 3.24], [1.41, 6.38, 0.72], [-2.43, 4.63, 0.72], [6.31, 1.79, 2.13], [2.69, 4.34, 2.14], [1.0, 2.13, 0.75], [6.03, 5.06, -6.54], [12.96, 1.66, -8.01], [11.03, 3.66, -8.08], [7.8, 2.64, -6.53], [9.01, 5.39, -6.56], [9.88, 0.96, -8.0], [7.62, 4.36, -6.56], [11.23, 1.94, -8.05], [9.89, 0.13, -6.5], [9.01, 6.36, -8.0], [5.17, 4.63, -7.99], [13.84, 1.94, -6.52], [10.38, 4.31, -6.59], [8.55, 2.07, -8.01], [6.02, 5.08, -3.63], [13.0, 1.49, -5.09], [11.21, 3.89, -5.12], [7.82, 2.68, -3.63], [9.0, 5.42, -3.65], [10.02, 1.14, -5.08], [7.61, 4.39, -3.64], [11.41, 2.17, -5.11], [9.99, 0.19, -3.63], [9.05, 6.35, -5.11], [5.19, 4.63, -5.09], [13.83, 1.96, -3.63], [10.39, 4.39, -3.65], [8.62, 2.16, -5.09], [6.0, 5.1, -0.73], [12.99, 1.51, -2.18], [11.19, 3.91, -2.19], [7.82, 2.69, -0.73], [8.97, 5.43, -0.74], [10.02, 1.15, -2.18], [7.59, 4.4, -0.73], [11.4, 2.19, -2.18], [10.0, 0.21, -0.72], [9.02, 6.37, -2.2], [5.18, 4.63, -2.19], [13.83, 1.97, -0.72], [10.38, 4.41, -0.73], [8.63, 2.19, -2.18], [5.96, 5.06, 2.23], [13.0, 1.52, 0.73], [11.16, 3.92, 0.73], [7.8, 2.66, 2.17], [8.93, 5.43, 2.18], [10.03, 1.17, 0.72], [7.56, 4.37, 2.19], [11.41, 2.21, 0.73], [10.0, 0.22, 2.18], [9.0, 6.38, 0.72], [5.14, 4.7, 0.7], [13.83, 1.99, 2.18], [10.36, 4.42, 2.18], [8.64, 2.21, 0.72], [13.69, 5.19, -6.42], [20.6, 1.52, -7.99], [18.76, 3.9, -7.99], [15.4, 2.68, -6.53], [16.6, 5.44, -6.53], [17.61, 1.16, -7.99], [15.22, 4.4, -6.49], [19.0, 2.2, -7.99], [17.59, 0.21, -6.54], [16.62, 6.38, -7.99], [12.8, 5.14, -7.84], [21.43, 1.97, -6.54], [17.99, 4.41, -6.53], [16.23, 2.2, -7.98], [13.61, 5.08, -3.6], [20.6, 1.5, -5.09], [18.79, 3.89, -5.07], [15.41, 2.67, -3.63], [16.59, 5.43, -3.63], [17.62, 1.15, -5.08], [15.2, 4.39, -3.61], [19.0, 2.18, -5.09], [17.61, 0.2, -3.63], [16.63, 6.38, -5.07], [12.78, 4.64, -5.05], [21.44, 1.95, -3.64], [17.98, 4.4, -3.62], [16.22, 2.18, -5.08], [13.61, 5.07, -0.71], [20.61, 1.5, -2.19], [18.8, 3.9, -2.17], [15.41, 2.67, -0.73], [16.57, 5.41, -0.73], [17.63, 1.15, -2.19], [15.19, 4.38, -0.72], [19.02, 2.18, -2.18], [17.6, 0.22, -0.73], [16.61, 6.38, -2.17], [12.76, 4.63, -2.16], [21.44, 1.96, -0.73], [17.98, 4.41, -0.72], [16.23, 2.17, -2.18], [13.6, 5.04, 2.2], [20.6, 1.52, 0.71], [18.79, 3.92, 0.73], [15.42, 2.69, 2.18], [16.6, 5.47, 2.2], [17.63, 1.17, 0.72], [15.2, 4.43, 2.19], [19.01, 2.21, 0.71], [17.62, 0.23, 2.16], [16.55, 6.36, 0.71], [12.75, 4.67, 0.75], [21.43, 1.96, 2.17], [17.98, 4.42, 2.17], [16.22, 2.19, 0.73], [21.21, 5.0, -6.5], [28.18, 1.52, -8.0], [26.39, 3.93, -7.99], [23.03, 2.66, -6.53], [24.18, 5.45, -6.55], [25.24, 1.17, -8.0], [22.81, 4.37, -6.53], [26.61, 2.22, -8.02], [25.27, 0.24, -6.57], [24.2, 6.41, -7.98], [20.36, 4.61, -7.98], [29.01, 1.97, -6.55], [25.58, 4.42, -6.54], [23.83, 2.19, -8.0], [21.21, 5.05, -3.62], [28.19, 1.52, -5.09], [26.39, 3.92, -5.09], [23.03, 2.66, -3.63], [24.18, 5.42, -3.63], [25.25, 1.15, -5.1], [22.81, 4.38, -3.62], [26.62, 2.22, -5.09], [25.32, 0.3, -3.57], [24.19, 6.36, -5.08], [20.38, 4.55, -5.05], [29.02, 1.97, -3.63], [25.59, 4.42, -3.63], [23.83, 2.16, -5.08], [21.21, 5.07, -0.72], [28.2, 1.53, -2.17], [26.41, 3.94, -2.17], [23.01, 2.68, -0.72], [24.19, 5.43, -0.72], [25.26, 1.22, -2.14], [22.8, 4.4, -0.71], [26.64, 2.24, -2.13], [25.22, 0.22, -0.71], [24.21, 6.38, -2.18], [20.38, 4.61, -2.16], [29.05, 1.97, -0.72], [25.59, 4.43, -0.72], [23.83, 2.19, -2.16], [21.21, 5.07, 2.18], [28.21, 1.52, 0.73], [26.41, 3.92, 0.73], [23.01, 2.66, 2.18], [24.19, 5.42, 2.18], [25.24, 1.17, 0.73], [22.81, 4.38, 2.2], [26.62, 2.2, 0.75], [25.21, 0.21, 2.19], [24.22, 6.38, 0.73], [20.38, 4.62, 0.73], [29.05, 1.96, 2.17], [25.58, 4.39, 2.18], [23.83, 2.18, 0.73]]}}, "run_times": ["r²SCAN relaxation of the crystal's own cell in VASP (14 atoms): 129 s on 16 vCPUs (Intel Xeon).", "r²SCAN relaxation in VASP (182 atoms): 429 s on 32 vCPUs (AMD EPYC).", "a leg of a r²SCAN trajectory in VASP, 13 runs (182 atoms): 476 to 4,049 s each on 32 vCPUs (AMD EPYC, Intel Xeon).", "r²SCAN relaxation after a trajectory, in VASP (182 atoms): 633 s on 32 vCPUs (AMD EPYC).", "single points in VASP (r²SCAN, PBEsol, RPBE), 3 runs (182 atoms): 238 to 2,126 s each on 32 vCPUs (AMD EPYC, Intel Xeon).", "single point in VASP (r²SCAN), 4 runs (182 atoms): 262 to 677 s each on 32 vCPUs (AMD EPYC).", "single points in VASP (r²SCAN, HSE06), 3 runs (182 atoms): 1,159 to 1,453 s each on 32 vCPUs (AMD EPYC, Intel Xeon).", "r²SCAN single point in VASP, with Bader's charges by critic2 (182 atoms): 214 s on 32 vCPUs (AMD EPYC)."]}